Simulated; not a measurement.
{"formula": "Ca2Sb2O7", "space_group": "Fd-3m", "property": "relaxed structure and formation energy", "method": {"name": "r²SCAN", "program": "dft", "known_error": "On oxides and halides in our tests, it missed measured formation enthalpies by 0.07 eV per atom and volumes by 1% on average. Its competing phases and elements may have used any of our builds. Put on one zero, their energies agreed within 0.13 meV per atom in nine of ten, but about one magnetic run in fifty ended in another state."}, "notes": ["A learned potential took the relaxation's first steps, and DFT finished it. No distortion of lower symmetry was looked for, except any that an order of spins or orbitals brings, so the crystal may be unstable against one.", "The values with spin–orbit coupling rest on a further run, with no atom moved. All the others leave it out.", "The hull is built from a list of measured and predicted phases of these elements, in the same method. Most of those were relaxed by a learned potential and then loosely by DFT, which in a few left the potential's cell as it was.", "A label such as O1 counts that element's sites, in the structure's order.", "The formation energy is relative to fcc Ca, rhombohedral Sb and O₂ molecules.", "The relaxed crystal is itself among the listed phases, one from the Materials Project."], "caution": "Some of these results are doubtful; see the notes after them.", "structure": {"origin_choice": 2, "cell": {"a": 10.344}, "sites": [["Ca", "16c", 0, 0, 0], ["Sb", "16d", 0.5, 0.5, 0.5], ["O", "8a", 0.125, 0.125, 0.125], ["O", "48f", 0.4271, 0.125, 0.125]], "relaxed_in": "r²SCAN", "before_relaxation": {"source": "a calculated one from the Materials Project", "space_group": "Fd-3m", "origin_choice": 2, "cell": {"a": 10.329}, "sites": [["Ca", "16c", 0, 0, 0], ["Sb", "16d", 0.5, 0.5, 0.5], ["O", "8a", 0.125, 0.125, 0.125], ["O", "48f", 0.4266, 0.125, 0.125]]}}, "values": {"formation_energy_eV_per_atom": -2.333, "energy_above_hull_meV_per_atom": 27, "cohesive_energy_eV_per_atom": 4.98, "band_gap_eV": 0.56, "gap_is_direct": true, "least_direct_gap_eV": 0.56, "density_g_per_cm3": 5.23, "volume_Å3_per_atom": 12.58, "magnetic_order": "none", "formation_energy_with_spin_orbit_eV_per_atom": -2.325, "band_gap_with_spin_orbit_eV": 0.56, "least_direct_gap_with_spin_orbit_eV": 0.56, "dimensions_of_bonding": 3, "is_polar": false, "nearest_neighbours_Å": {"Sb–O": 1.98, "Ca–O": 2.24}, "neighbours": {"Ca": "8 O (2 at 2.24 and 6 at 2.59 Å, the nearest two 180° apart)", "Sb": "6 O at 1.98 Å [SbO₆ octahedron, angles 86 to 94°]", "O1": "4 Ca at 2.24 Å", "O2": "2 Sb at 1.98 Å (135° apart) and 2 Ca at 2.59 Å"}, "shortest_distances_of_other_pairs_Å": {"Ca–Ca": 3.66, "Ca–Sb": 3.66, "Sb–Sb": 3.66}, "lowest_mixture_of_other_formulas": [{"formula": "CaSb2O6", "space_group": "P-31m", "share_of_atoms": 0.818, "formation_energy_eV_per_atom": -2.07, "structure_is_from": "the Materials Project"}, {"formula": "CaO", "space_group": "Fm-3m", "share_of_atoms": 0.182, "formation_energy_eV_per_atom": -3.219, "structure_is_from": "the Materials Project"}], "energy_above_that_mixture_meV_per_atom": -54}, "measured": ["Measured on Ca2Sb2O7 (weberite, Imma): band gap 3.9 eV.", "Measured on Ca2Sb2O7 (Imma): band gap 4.02 eV.", "Measured: volume 12.27 Å³/atom (diffraction)."], "notes_on_the_results": {"notes": ["With a gap as narrow as this crystal's, r²SCAN can put the wrong valley lowest, as it does in Ge.", "Through its 8 O, Ca shares edges with 6 Ca and 6 Sb. Through its 6 O, Sb shares edges with 6 Ca, and corners with 6 Sb (Sb–O–Sb 135°).", "The crystal lies 27 meV per atom above another structure of this formula, one from the Materials Project in space group Imma. That structure has a formation energy of −2.360 eV per atom and 12.7 Å³ per atom, and is listed with 22 atoms in its primitive cell. On its own mesh of k-points, that structure's gap is 2.8 eV in r²SCAN. The Materials Project or the COD lists a sample in that space group.", "No moments survive from a start with parallel spins.", "The band gap is direct, at Γ.", "At its size, the gap in r²SCAN is typically 20 to 40% too narrow, by our tests, and can be under half the real one."]}, "run_times": {"relaxation_and_ground_state": ["r²SCAN single point, 3 runs (22 atoms): from 7 s (4×4×4 k-mesh, spin-polarised) to 9 s (4×4×4 k-mesh) on 4 vCPUs (AMD EPYC), summing to 24 s.", "r²SCAN relaxation (22 atoms, 4×4×4 k-mesh, 5 steps): 10 s on 4 vCPUs (AMD EPYC).", "r²SCAN single point with band energies (22 atoms, 5×5×5 k-mesh, bands at 32 k-points): 8 s on 16 vCPUs (AMD EPYC).", "r²SCAN single point with band energies (22 atoms, 5×5×5 k-mesh, bands at 2 k-points): 10 s on 4 vCPUs (AMD EPYC).", "r²SCAN+SOC single point with band energies (22 atoms, 4×4×4 k-mesh, bands at 6 k-points): 10 s on 16 vCPUs (AMD EPYC).", "Together these used 7.7 vCPU-minutes."]}}